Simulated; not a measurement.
{"formula": "Sr2Sc2Sn2O", "space_group": "I4/mmm", "property": "band gap", "method": {"name": "HSE06, without phonons or spin–orbit coupling, but for the values that name the coupling", "program": "dft", "known_error": "In our tests HSE06 closed several narrow gaps, of up to 0.3 eV, and an optical one of 0.75 eV. A zero can also be false where the real crystal has a lower symmetry."}, "notes": ["The calculation keeps the crystal's symmetry, so it could miss a gap that needs orbitals or charges to order, or atoms to pair."], "caution": "The crystal's structure or ground state is in some doubt; see the notes after the results.", "structure": {"cell": {"a": 4.55, "c": 17.081}, "sites": [["Sr", "4e", 0, 0, 0.1682], ["Sc", "4c", 0, 0.5, 0], ["Sn", "4e", 0, 0, 0.3793], ["O", "2a", 0, 0, 0]], "relaxed_in": "r²SCAN", "starting_structure": "a calculated one from the Alexandria database"}, "values": {"band_gap_eV": 0.0, "band_gap_with_spin_orbit_eV": 0.0}, "ground_state": {"method": "r²SCAN", "program": "dft", "energy_above_hull_meV_per_atom": 0, "band_gap_eV": 0.0, "band_gap_with_spin_orbit_eV": 0.0, "magnetic_order": "none"}, "notes_on_the_results": {"notes": ["The valence and conduction bands overlap, by at least 0.07 eV.", "When HSE06 is made self-consistent with spin–orbit coupling, any gap is still under 0.05 eV.", "The remaining notes are on the crystal's structure and ground state.", "The ground state's bands, in r²SCAN, touch or overlap only slightly, and that functional can close a real gap."]}, "run_times": {"this_property": ["HSE06 single point with band energies (7 atoms, 147 k-points, bands at 5 k-points): 1.8 min on 16 vCPUs (AMD EPYC).", "HSE06+SOC single point with band energies (7 atoms, 147 k-points, bands at 2 k-points): 8.0 min on 16 vCPUs (AMD EPYC).", "Together these used 2.6 vCPU-hours."]}}